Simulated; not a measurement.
{"formula": "AlP", "space_group": "F-43m", "property": "a dopant's or impurity's charge states, levels and formation energy", "of": {"defect": "interstitial Cu"}, "series": ["Guests between the atoms in AlP (F-43m)", "Cu between the atoms in different crystals"], "results": {"r²SCAN": {"method": {"name": "r²SCAN supercell at one k-point, searched from several starting structures in PBEsol, corrected for its size, and set against HSE06's band edges, with the energies of the states that are stable or nearly so from a larger supercell of 128 atoms", "program": "VASP 6.6.1 for the supercells and the alignment of the band edges, and our DFT code for the host's permittivities, gap in HSE06 and competing phases, with our own scripts for the search, the relaxations and the size correction", "known_error": "As it's run here, against 10 measured levels of interstitials (all in Si or Ge), this method was 0.08 eV off on average, or 7% of the gap (18% at worst), where guessing mid-gap is 27% off. Any that it didn't find in the gap (2) count as at its edge. That passed our mark. The tests of the method as it's run here weren't blind: the calculation, and our rules for which values count, were refined after results on those cases had been seen, though nothing was fitted to them. Formation energies were checked only for 8 interstitial 3d metals in Si, and were 0.43 eV (16%) from measured ones on average, and mostly too low.", "formation_energies": "They are VASP's, all raised by 0.01 eV, which is our DFT code's difference from it on single points at a charge of +1, each with its own elements. That is because VASP's PAW files here are lighter."}, "values": {"host_band_gap_in_HSE06_eV": 2.28, "stable_charges": [1, 0], "transition_levels": [{"charges": "+1/0", "rests_on": "a hydrogen-like model with r²SCAN's band mass", "above_valence_band_eV": 2.23, "below_conduction_band_eV": 0.05, "kind": "shallow donor"}], "formation_energy_with_fermi_level_at_valence_band_top_eV": {"+1": -0.2, "0": 2.04, "-1": 4.93}, "formation_energy_with_fermi_level_in_mid_gap_eV": 0.95, "growth_for_these_energies": {"favours_the_defect": "most", "chemical_potentials_from_elements_at_0_K_eV": {"Cu": 0.0}, "in_equilibrium_with": ["elemental Cu"]}}, "bader_charges": {"method": "Bader's partition of r²SCAN's density in our DFT code, on VASP's structures and spins, in units of e. They are usually much smaller than formal charges.", "by_the_cell's_charge": {"+1": {"guest": 0.26, "nearest_neighbours": [{"element": "Al", "count": 6, "mean_charge": 2.22, "in_the_perfect_crystal": 2.21}, {"element": "P", "count": 4, "mean_charge": -2.13, "in_the_perfect_crystal": -2.21}]}}}, "second_code": {"method": "Our DFT code repeated the stable states in r²SCAN as single points on VASP's structures and spins, with its own PAW files and its own energies of the elements. It then searched each for a lower electronic state, with the spin free and the atoms held. The structures, the band edges, any change in a larger supercell and any hydrogen-like estimate are taken from the first calculation, so those aren't checked.", "formation_energy_from_the_elements_in_mid_gap": {"VASP_eV": 0.93, "dft_eV": 0.95, "difference_as_percent": 1.6}, "search_by_charge": {"+1": "It found no state more than 0.05 eV lower."}}}, "HSE06": {"method": {"name": "HSE06 supercell at one k-point, with the atoms relaxed from where r²SCAN left them after a search in PBEsol, and corrected for its size, with r²SCAN's changes of energy in a larger supercell of 128 atoms", "program": "Our DFT code, after the semilocal runs in VASP 6.6.1, with our own scripts for the search, the relaxations and the size correction", "known_error": "As it's run here, against 9 measured levels of interstitials (all in Si or Ge), this method was 0.13 eV off on average, or 12% of the gap (28% at worst), where guessing mid-gap is 26% off. Any that it didn't find in the gap (2) count as at its edge. That missed our pass mark, since it lacked over a fifth of the levels. It gave no value for 1 more. The tests of the method as it's run here weren't blind: the calculation, and our rules for which values count, were refined after results on those cases had been seen, though nothing was fitted to them."}, "values": {"host_band_gap_eV": 2.28, "stable_charges": [1, 0], "transition_levels": [{"charges": "+1/0", "rests_on": "a hydrogen-like model with r²SCAN's band mass", "above_valence_band_eV": 2.23, "below_conduction_band_eV": 0.05, "kind": "shallow donor"}]}}, "DD-RSH-CAM": {"method": {"name": "DD-RSH-CAM supercell at one k-point, with the atoms relaxed from where r²SCAN left them after a search in PBEsol, and corrected for its size, with r²SCAN's changes of energy in a larger supercell of 128 atoms", "program": "Our DFT code, after the semilocal runs in VASP 6.6.1, with our own scripts for the search, the relaxations and the size correction", "known_error": "As it's run here, against 9 measured levels of interstitials (all in Si or Ge), this method was 0.23 eV off on average, or 20% of the gap (54% at worst), and mostly too high, where guessing mid-gap is 26% off. Any that it didn't find in the gap (2) count as at its edge. That missed our pass mark, since it lacked over a fifth of the levels. It gave no value for 1 more. The tests of the method as it's run here weren't blind: the calculation, and our rules for which values count, were refined after results on those cases had been seen, though nothing was fitted to them."}, "values": {"host_band_gap_eV": 2.49, "stable_charges": [1, 0], "transition_levels": [{"charges": "+1/0", "rests_on": "a hydrogen-like model with r²SCAN's band mass", "above_valence_band_eV": 2.44, "below_conduction_band_eV": 0.05, "kind": "shallow donor"}]}}}, "agreement": "The functionals r²SCAN, HSE06 and DD-RSH-CAM agree that this defect can turn positive (a donor level), and that it is stable at a charge of +1 and 0. A level counts here however deep it is, and needn't dope the crystal. The one level that can be compared is (+1/0): r²SCAN, HSE06 and DD-RSH-CAM make it shallow by the same hydrogen-like model, and differ by under 1% of the gap. These results aren't independent: the hybrids start from r²SCAN's structures and spins, or from each other's, and try no other charge, and r²SCAN takes HSE06's band edges.", "formation_energy_from_the_elements_in_mid_gap": {"about": "The guest comes from its element at 0 K, and any atom that it replaces returns to its own, so no compound limits their chemical potentials. The Fermi level is in the middle of HSE06's gap, and each method has its own lowest charge there. The elements have r²SCAN's structures and magnetic orders in each method, but for weak moments and moves worth under 0.05 eV, and any change that r²SCAN found in a larger supercell is added in each. Unless it's noted otherwise, the r²SCAN and rev-vdW-DF2 values are VASP's, shifted by our DFT code's difference from it on single points in r²SCAN. The HSE06 value comes from the same code and supercells as its levels, with no dispersion forces. The rev-vdW-DF2 value comes from single points in VASP on r²SCAN's structures and spins, at each charge within 0.5 eV of the lowest in r²SCAN. HSE06's and rev-vdW-DF2's formation energies haven't been checked against measurements.", "r²SCAN": {"program": "VASP, shifted towards our DFT code", "charge": 1, "energy_eV": 0.95}, "HSE06": {"program": "our DFT code", "charge": 1, "energy_eV": 0.79, "by_charge_with_fermi_level_at_valence_band_top_eV": {"+1": -0.35}}, "rev-vdW-DF2": {"program": "VASP, shifted towards our DFT code", "charge": 1, "energy_eV": 1.01}, "agreement": {"on_the_sign": "they agree", "spread_eV": 0.22, "spread_as_percent_of_the_mean_size": 24}}, "explaining_quantities": {"about": "These are for the first supercell, and the charges that came out stable, except those whose energy is only an estimate. Each functional relaxes from the last one's structure, and stops once it's predicted to gain under 8 meV more (16 in r²SCAN, after its first step), so distances may be a few hundredths of an Å off its own minimum, or still the last one's. One k-point can split bonds that should be equal, by as much as 6% for a soft centre in a narrow gap, and so a splitting of that size doesn't show a real distortion. A guest's move off its site may be false too. Orbitals are Kohn–Sham ones at the supercell's one k-point, which misses the band edges, and count from that functional's own valence-band top with no correction for the cell's charge, so they aren't transition levels. The nearest atoms needn't all be bonded.", "host_band_edges_on_r²SCAN's_structure_with_the_mean_potentials_aligned": {"r²SCAN": {"valence_band_top_eV": 0.0, "conduction_band_bottom_eV": 1.93}, "HSE06": {"valence_band_top_eV": -0.3, "conduction_band_bottom_eV": 1.98}}, "host_static_permittivity_in_r²SCAN_principal_values": [9.5, 9.5, 9.5], "r²SCAN": {"moments_and_shares": "within VASP's atomic spheres", "by_charge": {"+1": {"no_atom_moved_in_this_functional": true, "nearest_atoms_Å": {"P": [2.36, 2.37, 2.41, 2.41], "Al": [2.73, 2.79, 2.79, 2.8, 2.8, 2.86]}, "largest_move_of_a_host_atom_Å": 0.07, "the_cell's_moment_μB": 0, "highest_filled_orbital": {"eV": -0.06, "percent_on_the_guest": 9}, "lowest_empty_orbital": {"eV": 2.32, "percent_on_the_guest": 23}}}}, "HSE06": {"moments_and_shares": "Hirshfeld's and Voronoi's, in our DFT code", "by_charge": {"+1": {"no_atom_moved_in_this_functional": true, "nearest_atoms_Å": {"P": [2.36, 2.37, 2.41, 2.41], "Al": [2.73, 2.79, 2.79, 2.8, 2.8, 2.86]}, "largest_move_of_a_host_atom_Å": 0.07, "the_cell's_moment_μB": 0, "highest_filled_orbital": {"eV": -0.12, "percent_on_the_guest": 2}, "lowest_empty_orbital": {"eV": 2.74, "percent_on_the_guest": 6}}}}, "DD-RSH-CAM": {"moments_and_shares": "Hirshfeld's and Voronoi's, in our DFT code", "by_charge": {"+1": {"nearest_atoms_Å": {"P": [2.38, 2.39, 2.42, 2.43], "Al": [2.74, 2.8, 2.8, 2.81, 2.81, 2.86]}, "largest_move_of_a_host_atom_Å": 0.07, "the_cell's_moment_μB": 0, "highest_filled_orbital": {"eV": -0.15, "percent_on_the_guest": 1}, "lowest_empty_orbital": {"eV": 2.96, "percent_on_the_guest": 4}}}}}, "structure": {"host": {"relaxed_in": "r²SCAN", "relaxed_by": "our DFT code", "cell": {"a": 5.478}, "sites": [["Al", "4a", 0, 0, 0], ["P", "4c", 0.25, 0.25, 0.25]], "starting_structure": "a measured one from the Crystallography Open Database"}, "defect_in_r²SCAN": {"supercell_vectors_Å": [[-8.218, 0.0, 8.218], [0.0, 8.218, 8.218], [-8.218, 8.218, 0.0]], "the_16_nearest_atoms_from_the_guest_by_charge_Å": {"+1": [["P", 1.39, -1.32, 1.39], ["P", -1.39, -1.32, -1.4], ["P", -1.37, 1.44, 1.36], ["P", 1.36, 1.44, -1.38], ["Al", 0.0, -2.73, -0.01], ["Al", 0.0, 0.07, 2.79], ["Al", 2.79, 0.06, 0.0], ["Al", -2.8, 0.07, -0.01], ["Al", -0.01, 0.06, -2.8], ["Al", 0.0, 2.86, -0.01], ["P", -1.38, -4.05, 1.37], ["P", 1.37, -4.05, -1.38], ["P", -1.38, -1.31, 4.1], ["P", 4.11, -1.31, -1.38], ["P", -4.11, -1.31, 1.37], ["P", 1.37, -1.31, -4.12]]}}}, "notes": {"on all the methods": ["Charges from +3 to −1 were calculated, in a supercell of 54 atoms whose images lie 11.6 Å apart. There, at one mean-value k-point, away from Γ, VASP relaxed 43 defect structures with PBEsol, and then, with r²SCAN, the best at each charge that the defect held. A relaxation stops, often at its first step in the second functional, once it is predicted to gain under 4 meV more in the first or 8 meV in the second (16 after its first step), and that gain is counted. One that runs out of steps may have up to 50 meV left. The size correction (after Kumagai and Oba) uses a static permittivity of 9.5. Of the structures in PBEsol, 24 began from random places, at charges of +1 and 0, and four of these came to no usable end. Where PBEsol left other forms near the best there, the lowest few were relaxed in r²SCAN too. Last, four in PBEsol began from the best structure of a nearby charge. That stage, with its finds carried to nearby charges, lowered the first supercell's own state by 0.11 eV at 0.", "Only its likeliest places and some random ones were calculated, so a lower one may have been missed.", "A guest that takes a host atom's site, and leaves that atom between the others, can count as this defect too, but the search often misses such forms. The values aren't compared with those of the two as separate defects, which may cost less.", "Only the nearest neighbours are listed, so longer bonds may be left out.", "Every value leaves out spin–orbit coupling, which in r²SCAN narrows the host's gap by 0.02 eV (1%).", "The host was relaxed with its symmetry kept. On a coarser k-mesh that both codes took, VASP's gap with the supercell's PAW files differs from our DFT code's in HSE06 by +0.004 eV (+0.2%), and in DD-RSH-CAM by +0.014 eV (+0.6%).", "DD-RSH-CAM's share of exact exchange comes from the electronic permittivity in r²SCAN, and wasn't made self-consistent. Fitted to the screening in the random-phase approximation on r²SCAN's bands, its inverse range is 1.23 Å⁻¹.", "The search can still miss a lower structure. In 91 settled defects of a random sample, twelve further random starting structures at each charge that they held lowered the least energy at some Fermi level by over 0.1 eV in 11, in r²SCAN's first supercell. The median of those falls was 0.4 eV (17% of the gap), and the largest 1.9 eV. Counting unstable charges too, 27 of 424 states fell by over 0.1 eV. This record's values include no such further random structures.", "At a charge of 0, the stage with random starts replaced the search's earlier state, for a gain of under 0.5 eV. That earlier state didn't go on to any larger supercell or hybrid, where it could be the lower. ", "To scale any error here, 0.1 eV is 4.4% of this crystal's gap in HSE06. The tests and other runs of ours that the methods' notes cite mostly used earlier builds of the programs."], "on r²SCAN": ["Aligned by the mean electrostatic potential, HSE06's valence-band top lies 0.30 eV below r²SCAN's, and its conduction-band bottom 0.05 eV above r²SCAN's, whose gap is 1.93 eV with the supercell's settings. Unless it is said below, a deep level stays put while those edges move, so its depth changes by that edge's shift.", "With r²SCAN, VASP also relaxed the states that are stable or nearly so in a larger supercell, of 128 atoms whose images lie 15.5 Å apart, and corrected them likewise. That changed their energies by −0.01 eV at +1 and −0.04 eV at 0. One more state was run in that cell, but at a charge of 0 in a form that isn't r²SCAN's stable one, a carrier that was held in the first cell didn't stay localised there by our test, which can be too strict, so its energy is less sure. The results include those changes, while the structures are the first cell's. Any other charge takes the change of the nearest one that was repeated. Counting from the valence-band top, the first cell alone gave (+1/0) shallow, about 0.05 eV from the conduction-band bottom by a hydrogen-like model.", "The level (+1/0) is shallow: no deeper state of its electron was found by a search that began in PBEsol, and a hydrogen-like model with a calculated band mass of 0.33 free-electron masses binds it by roughly 0.05 eV. No negative state was found to be stable in the gap (though the crossing (+1/−1) lies only 0.28 eV inside the conduction band).", "At a charge of +1, it has 4 P at 2.36 to 2.41 Å and 6 Al at 2.73 to 2.86 Å.", "At a charge of −1 it or the atoms near it can rearrange, but the best such structure that was found misses being stable by 0.61 eV where it comes nearest: it has 4 Al at 2.36 to 2.66 Å and 3 P at 2.39 to 2.45 Å.", "Where Cu has a partly filled d or f shell, its levels are less sure, since r²SCAN misplaces such a shell.", "With the Fermi level less than 0.20 eV above the valence-band top its energy is below zero, so it would form until it had pushed the Fermi level back.", "The chemical potentials rest on energies at 0 K in r²SCAN, by our DFT code, of the elements, the host and any competing phases, each relaxed within its symmetry and searched for lower magnetic states in small cells. Those phases were picked from lists of known and predicted crystals by earlier calculations and learned potentials' estimates, so one may have been missed. Unmeasured cells that seem to be only the host with a little of the guest weren't counted."], "on HSE06": ["Our DFT code then relaxed the perfect cell and five of the defect's structures in HSE06, on the same lattice. The perfect cell's atoms hardly moved. The valence-band top is the perfect cell's highest level, moved by HSE06's step from its k-point to the true top, and the gap of 2.3 eV is HSE06's by our DFT code.", "At each structure's end our DFT code searched for a lower electronic state, with the net spin free. The atoms were held in that search, so it can miss a state that is lower only once they have moved. For the states that count it found none more than 0.03 eV lower.", "With r²SCAN, VASP also relaxed the states that are stable or nearly so in a larger supercell, of 128 atoms whose images lie 15.5 Å apart, and corrected them likewise. That changed their energies by −0.01 eV at +1 and −0.04 eV at 0. One more state was run in that cell, but at a charge of 0 in a form that isn't r²SCAN's stable one, a carrier that was held in the first cell didn't stay localised there by our test, which can be too strict, so its energy is less sure. HSE06 wasn't run in that cell, and its energies at those charges are given the same changes. Any other charge takes the change of the nearest one that was repeated.", "As the Fermi level rises through the gap, the defect's charge goes from +1 to 0. (+1/0) is shallow: no deeper state of its electron was found, and a hydrogen-like model with a calculated band mass of 0.33 free-electron masses binds it by roughly 0.05 eV. No negative state was found to be stable in the gap (though the crossing (+1/−1) lies only 0.35 eV inside the conduction band).", "Counting from the valence-band top, the study from r²SCAN's energies, in the same gap, has (+1/0) shallow, about 0.05 eV from the conduction-band bottom by a hydrogen-like model.", "At a charge of +1, it has 4 P at 2.36 to 2.41 Å and 6 Al at 2.73 to 2.86 Å.", "At a charge of −1 it can rearrange, but the best such structure that was found misses being stable by 0.74 eV where it comes nearest: it has 4 Al at 2.37 to 2.66 Å and 3 P at 2.39 to 2.45 Å.", "In HSE06 some of the charge is in a band at a charge of 0, so that state is left out.", "The defect's own relaxation in HSE06 gained 0.00 eV at +1 and 0.00 eV at −1.", "Where Cu has a partly filled d or f shell, its levels are less sure, since its starting structures and spins come from semilocal functionals, and a hybrid too can misplace such a shell.", "These further numbers aren't settled. A state at a charge of 0 isn't counted, since some of the charge is in a band. If it is counted, then by HSE06's own states, at +1, 0 and −1, (+1/0) lies 0.12 eV inside the conduction band. The energy of so spread an electron depends on the cell. At its one k-point, the perfect crystal's lowest empty level lies 0.61 eV above the conduction-band bottom, and the electron gains up to 0.12 eV by exchange with itself.", "A shallow level's depth isn't the hybrid's own, since the model takes the mass and permittivity that the study in r²SCAN used."], "on DD-RSH-CAM": ["Our DFT code then relaxed the perfect cell and five of the defect's structures in DD-RSH-CAM, on the same lattice. The perfect cell's atoms hardly moved. The valence-band top is the perfect cell's highest level, moved by DD-RSH-CAM's step from its k-point to the true top, and the gap of 2.5 eV is DD-RSH-CAM's by our DFT code. DD-RSH-CAM's share of exact exchange falls from 100% at short range to 14% at long range, which is the inverse of the crystal's electronic permittivity, and is half way between at 0.4 Å.", "At each structure's end our DFT code searched for a lower electronic state, with the net spin free. The atoms were held in that search, so it can miss a state that is lower only once they have moved. For the states that count it found none more than 0.03 eV lower.", "With r²SCAN, VASP also relaxed the states that are stable or nearly so in a larger supercell, of 128 atoms whose images lie 15.5 Å apart, and corrected them likewise. That changed their energies by −0.01 eV at +1 and −0.04 eV at 0. One more state was run in that cell, but at a charge of 0 in a form that isn't r²SCAN's stable one, a carrier that was held in the first cell didn't stay localised there by our test, which can be too strict, so its energy is less sure. DD-RSH-CAM wasn't run in that cell, and its energies at those charges are given the same changes. Any other charge takes the change of the nearest one that was repeated.", "As the Fermi level rises through the gap, the defect's charge goes from +1 to 0. (+1/0) is shallow: no deeper state of its electron was found, and a hydrogen-like model with a calculated band mass of 0.33 free-electron masses binds it by roughly 0.05 eV. No negative state was found to be stable in the gap (though the crossing (+1/−1) lies only 0.30 eV inside the conduction band).", "Counting from the valence-band top, the study from r²SCAN's energies, in HSE06's gap of 2.3 eV, has (+1/0) shallow, about 0.05 eV from the conduction-band bottom by a hydrogen-like model.", "At a charge of +1, it has 4 P at 2.38 to 2.43 Å and 6 Al at 2.74 to 2.86 Å.", "At a charge of −1 it can rearrange, but the best such structure that was found misses being stable by 0.66 eV where it comes nearest: it has 4 Al at 2.39 to 2.75 Å and 3 P at 2.41 to 2.47 Å.", "In DD-RSH-CAM some of the charge is in a band at a charge of 0, so that state is left out.", "The defect's own relaxation in DD-RSH-CAM gained 0.01 eV at +1 and 0.05 eV at −1.", "Where Cu has a partly filled d or f shell, its levels are less sure, since its starting structures and spins come from semilocal functionals, and a hybrid too can misplace such a shell.", "These further numbers aren't settled. A state at a charge of 0 isn't counted, since some of the charge is in a band. If it is counted, then by DD-RSH-CAM's own states, at +1, 0 and −1, (+1/0) lies 0.02 eV inside the conduction band. The energy of so spread an electron depends on the cell. At its one k-point, the perfect crystal's lowest empty level lies 0.61 eV above the conduction-band bottom, and the electron gains up to 0.24 eV by exchange with itself.", "A shallow level's depth isn't the hybrid's own, since the model takes the mass and permittivity that the study in r²SCAN used."]}, "run_times": ["HSE06 single point, with a search for lower states, in our DFT code (54 atoms): 120 s on 8 vCPUs (Intel Xeon).", "HSE06 relaxation, with a search for lower states, in our DFT code, 6 runs (54 to 55 atoms): 40 to 439 s each on 8 vCPUs (AMD EPYC, Intel Xeon).", "HSE06 band edges of the host in our DFT code (2 atoms): 8 s on 16 vCPUs (AMD EPYC).", "DD-RSH-CAM single point, with a search for lower states, in our DFT code (54 atoms): 97 s on 8 vCPUs (AMD EPYC).", "DD-RSH-CAM relaxation, with a search for lower states, in our DFT code, 6 runs (54 to 55 atoms): 124 to 649 s each on 8 vCPUs (Intel Xeon).", "DD-RSH-CAM band edges of the host in our DFT code (2 atoms): 9 s on 16 vCPUs (AMD EPYC).", "HSE06 single point of a reference in our DFT code (1 atoms): 14 s on 8 vCPUs (AMD EPYC).", "r²SCAN single point, with a search for lower states, in our DFT code, 2 runs (54 to 55 atoms): 59 to 111 s each on 8 vCPUs (Intel Xeon).", "r²SCAN single point of a reference in our DFT code (1 atoms): 4 s on 8 vCPUs (AMD EPYC)."]}